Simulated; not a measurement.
{"formula": "UIrGa", "space_group": "P-62m", "property": "relaxed structure and formation energy", "method": {"name": "r²SCAN", "program": "dft", "known_error": "On compounds of Pa to Cm in our tests, with or without rVV10, it missed over 50 measured formation enthalpies by 0.07 to 0.08 eV per atom and 147 volumes by 2.2% on average."}, "notes": ["A learned potential took the relaxation's first steps, and DFT finished it. No distortion of lower symmetry was looked for, except any that an order of spins or orbitals brings, so the crystal may be unstable against one.", "The values with spin–orbit coupling rest on a further run, with no atom moved and the spins started along c. All the others leave it out. With Pa to Cm we haven't tested the coupling's effect on the formation energy, which can differ much between functionals.", "The hull is built from a list of measured and predicted phases of these elements, in the same method. Most of those were relaxed by a learned potential and then loosely by DFT, which in a few left the potential's cell as it was.", "In our tests the cohesive energies of 22 transition metals missed by 0.4 eV per atom on average, and a compound carries its elements' errors in proportion.", "In our tests the cohesive energies of Th to Cm missed by up to 1 eV per atom.", "The states at the Fermi level are averaged over about 0.1 eV.", "A label such as Ir1 counts that element's sites, in the structure's order.", "The formation energy is relative to α-U, fcc Ir and α-Ga.", "Our list of phases has no other structure of this formula, so none was compared.", "A partly filled 5f shell has several states in r²SCAN, and a calculation can end in one that is up to 0.1 eV per atom above the lowest, with another gap and another ranking of the magnetic orders. In our tests, r²SCAN's volumes for metals with moments on uranium ran from 4% too small to 7% too large.", "The moments on uranium are the spins alone, without the orbital moment, which opposes the spin and is usually as large or larger. The real moments on uranium, and their order, may be quite different, and in many such metals they vanish.", "Uranium has no stable isotope, so this crystal is radioactive.", "DFT can miss strong correlation in the 5f bands of uranium, so the real states at the Fermi level may be quite different.", "r²SCAN can give a metal moments that are too large, or that the real one lacks, and can choose the wrong order."], "caution": "Some of these results are doubtful; see the notes after them.", "values": {"formation_energy_eV_per_atom": -0.753, "energy_above_hull_meV_per_atom": 0, "cohesive_energy_eV_per_atom": 5.9, "band_gap_eV": 0.0, "states_at_fermi_level_per_eV_per_atom": 0.53, "unenhanced_sommerfeld_coefficient_mJ_per_K2_per_mol_of_atoms": 1.24, "density_g_per_cm3": 14.62, "volume_Å3_per_atom": 18.92, "magnetic_order": "antiferromagnetic", "kind_of_order_is_decided_in_this_method": true, "net_moment_μB_per_formula_unit": 0.0, "formation_energy_with_spin_orbit_eV_per_atom": -0.787, "band_gap_with_spin_orbit_eV": 0.0, "states_at_fermi_level_with_spin_orbit_per_eV_per_atom": 0.52, "dimensions_of_bonding": 3, "is_polar": false, "nearest_neighbours_Å": {"Ir–Ga": 2.61, "U–Ir": 2.9}, "neighbours": {"U": "5 Ir (4 at 2.90 and 1 at 2.96 Å), 6 Ga (2 at 3.10 and 4 at 3.25 Å) and 4 U at 3.64 Å", "Ir1": "6 Ga at 2.61 Å and 3 U at 2.96 Å", "Ir2": "3 Ga at 2.73 Å and 6 U at 2.90 Å", "Ga": "4 Ir (2 at 2.61 and 2 at 2.73 Å), 2 Ga at 2.91 Å and 6 U (2 at 3.10 and 4 at 3.25 Å)"}, "shortest_distances_of_other_pairs_Å": {"Ir–Ir": 3.99}, "lowest_mixture_of_other_formulas": [{"formula": "U2Ir3Ga", "space_group": "P6_3/mmc", "share_of_atoms": 0.4, "formation_energy_eV_per_atom": -0.745, "structure_is_from": "Alexandria"}, {"formula": "U4IrGa12", "space_group": "Im-3m", "share_of_atoms": 0.378, "formation_energy_eV_per_atom": -0.483, "structure_is_by_analogy": true}, {"formula": "UIr", "space_group": "Cmcm", "share_of_atoms": 0.222, "formation_energy_eV_per_atom": -0.68, "structure_is_from": "the Materials Project"}], "energy_above_that_mixture_meV_per_atom": -122}, "measured": ["Measured: Sommerfeld coefficient 13.7 mJ/(K²·mol of atoms) (ZrNiAl type, low-temperature C/T, lowest T or extrapolated to 0 K).", "Measured: band gap 0 eV (ZrNiAl type, a metal, no gap).", "Measured: saturation moment per atom 0.333 μB (Fe2P type, polycrystal, 4.2 K, spontaneous moment)."], "structure": {"cell": {"a": 7.019, "c": 3.991}, "sites": [["U", "3f", 0.4216, 0, 0], ["Ir", "1a", 0, 0, 0], ["Ir", "2d", "1/3", "2/3", 0.5], ["Ga", "3g", 0.7604, 0, 0.5]], "relaxed_in": "r²SCAN", "before_relaxation": {"source": "a calculated one from the Open Quantum Materials Database", "space_group": "P-62m", "cell": {"a": 6.952, "c": 4.049}, "sites": [["U", "3f", 0.4193, 0, 0], ["Ir", "1a", 0, 0, 0], ["Ir", "2d", "1/3", "2/3", 0.5], ["Ga", "3g", 0.7597, 0, 0.5]]}}, "notes_on_the_results": {"notes": ["The relaxed crystal is itself among the listed phases, one built by analogy with a form of ThIrGa.", "In its magnetic order, a distortion shifts atoms by up to 0.02 Å, which is averaged out in the structure that is given."]}, "run_times": {"relaxation_and_ground_state": ["r²SCAN single point, 5 runs (9 atoms): from 31 s (360 k-points, light settings) to 2.7 min (588 k-points, spin-polarised) on 4 vCPUs (AMD EPYC), summing to 8.3 min.", "r²SCAN single point, 12 runs (spin-polarised): from 39 s to 4.5 min (both of those: 18 atoms, 180 k-points, light settings) on 16 vCPUs (AMD EPYC), summing to 29 min.", "r²SCAN relaxation, 3 runs (spin-polarised, 7 steps): from 1.8 min (9 atoms, 243 k-points) to 5.2 min (18 atoms, 135 k-points) on 16 vCPUs (AMD EPYC), summing to 12 min.", "r²SCAN single point with band energies (18 atoms, 288 k-points, bands at 115 k-points, spin-polarised): 5.5 min on 16 vCPUs (AMD EPYC).", "r²SCAN single point with density of states (18 atoms, 4×4×4 k-mesh, 8×8×8 k-mesh for the density of states, spin-polarised): 1.9 min on 16 vCPUs (AMD EPYC).", "r²SCAN+SOC single point with density of states (18 atoms, 4×4×4 k-mesh, 8×8×8 k-mesh for the density of states): 15 min on 16 vCPUs (AMD EPYC).", "Together these used 17 vCPU-hours."]}}